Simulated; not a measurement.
{"material": "HfNI on HgI₂", "family": "stacked monolayers of unlike semiconductors", "design": {"first": "HgI2", "second": "HfNI"}, "what": "The band offsets of one monolayer on another. The barrier for an electron is the second sheet's conduction edge less the first's, and for a hole the first's valence edge less the second's. Where a sheet's two faces are of different elements, the one named last faces the other sheet. A polar sheet's free structure may be given either way up. No sheet's stability was tested. Structures are Cartesian, in Å.", "method": "Each free sheet is relaxed in r²SCAN+rVV10 within its structure type, after a rough relaxation in PBEsol. Its band edges against the vacuum are HSE06's, with r²SCAN's shift by spin–orbit coupling. A slightly strained common cell, relaxed in r²SCAN+rVV10, adds the dipole that joining makes. It stands for a twisted or incommensurate stack, on which the spacing and binding depend. The sheets' mixing of states and screening of each other are left out, as are excitons, and an alloy is one ordered cell. All is in VASP, without spin polarisation.", "check_against_measurements": {"summary": "No barrier for electrons was scored against a measurement in this family. Five between dichalcogenides of Mo, W or Pt were missed by 0.07 eV on average (Baranowski 2017, Li 2021, Catanzaro 2023, Zhao 2024, Zhang 2025). The one that was found for another sheet, from MoS₂ into BN, is converted from two measurements for holes that disagree (Xing 2020, Huberich 2026), and the calculation is 1.3 eV under their mean. The barrier for holes failed its check, mostly through doubtful measurements that it missed by up to 2.8 eV, as from WSe₂ into SnS₂ (Zribi 2019). It was 0.4 to 0.5 eV too small into BN from three dichalcogenides (Ulstrup 2019, Sushko 2020, Magorrian 2022), and 0.4 too large from MoSe₂ into PbI₂ (Xiao 2020). From WS₂ into GaS it is 0.97 eV, against 0.58 for stoichiometric GaS and 0.92 for a sulphur-poor film (Lu 2021). The least change below is a guess from those misses. No binding energy was checked.", "properties": {"barrier for electrons": {"bar": "unchecked", "least_change_taken_as_resolved": "0.6 eV"}}, "failed": {"barrier for holes": "an error in a change of 1.12 eV, against a bar of 0.35 and 1.07 for predicting no change, mostly through three doubtful measurements among nine"}}, "caution": "Some of these results are doubtful; see the notes after them.", "first": {"name": "HgI2", "formula": "HgI2", "structure_type": "tetrahedra that share corners, as in red HgI₂", "edges_against_the_facing_vacuum_eV": {"r2SCAN": {"valence": -6.409, "conduction": -4.161}, "HSE06": {"valence": -6.797, "conduction": -3.962}, "HSE06_with_spin_orbit_shift": {"valence": -6.471, "conduction": -3.911}}, "edges_in_this_cell's_zone": ["0.04 Å⁻¹ from Γ", "0.04 Å⁻¹ from Γ"], "gap_eV": 2.56, "least_direct_gap_eV": 2.56, "vacuum_rise_from_far_to_facing_side_eV": -0.0, "before_relaxing": {"symbols": ["Hg", "I", "I"], "cell": [[4.357, 0.0, 0.0], [0.0, 4.357, 0.0], [0.0, 0.0, 17.43608]], "positions": [[0.0, 0.0, 8.71804], [2.1785, 0.0, 7.0], [0.0, 2.1785, 10.43608]]}, "relaxed": {"symbols": ["Hg", "I", "I"], "cell": [[4.359202, 0.0, 0.0], [0.0, 4.359202, 0.0], [0.0, 0.0, 17.593845]], "positions": [[0.0, 0.0, 8.796923], [2.179601, 0.0, 7.0], [0.0, 2.179601, 10.593845]]}}, "second": {"name": "HfNI", "formula": "HfNI", "structure_type": "like β-ZrNCl", "edges_against_the_facing_vacuum_eV": {"r2SCAN": {"valence": -5.295, "conduction": -4.023}, "HSE06": {"valence": -5.589, "conduction": -3.805}, "HSE06_with_spin_orbit_shift": {"valence": -5.179, "conduction": -3.813}}, "edges_in_this_cell's_zone": ["Γ", "K"], "gap_eV": 1.367, "least_direct_gap_eV": 2.448, "vacuum_rise_from_far_to_facing_side_eV": 0.0, "before_relaxing": {"symbols": ["I", "Hf", "N", "N", "Hf", "I"], "cell": [[3.62, 0.0, 0.0], [-1.81, 3.135012, 0.0], [0.0, 0.0, 21.151908]], "positions": [[1.81, 1.045004, 7.0], [0.0, 0.0, 9.275954], [-0.0, 2.090008, 9.725954], [0.0, 0.0, 11.425954], [-0.0, 2.090008, 11.875954], [1.81, 1.045004, 14.151908]]}, "relaxed": {"symbols": ["I", "Hf", "N", "N", "Hf", "I"], "cell": [[3.686929, 0.0, 0.0], [-1.843465, 3.192975, 0.0], [0.0, 0.0, 20.91939]], "positions": [[1.843465, 1.064325, 7.0], [0.0, -0.0, 9.194117], [0.0, 2.12865, 9.592948], [0.0, -0.0, 11.326442], [0.0, 2.12865, 11.725273], [1.843465, 1.064325, 13.91939]]}}, "alignment": "type II, with electrons in HgI₂ and holes in HfNI, 1.31 eV apart", "barriers_from_first_into_second_eV": {"electron": 0.052, "hole": -1.246}, "stack": {"principal_strains": [[-0.0086, -0.0268], [0.0292, 0.0088]], "spacing_A": 3.773, "rigid_binding_meV_per_A2": 10.55, "rise_of_second_sheet_by_the_dipole_eV": -0.046, "before_relaxing": {"symbols": ["Hg", "I", "I", "Hg", "I", "I", "Hg", "I", "I", "Hg", "I", "I", "Hg", "I", "I", "Hg", "I", "I", "Hg", "I", "I", "Hg", "I", "I", "Hg", "I", "I", "Hg", "I", "I", "I", "Hf", "N", "N", "Hf", "I", "I", "Hf", "N", "N", "Hf", "I", "I", "Hf", "N", "N", "Hf", "I", "I", "Hf", "N", "N", "Hf", "I", "I", "Hf", "N", "N", "Hf", "I", "I", "Hf", "N", "N", "Hf", "I", "I", "Hf", "N", "N", "Hf", "I", "I", "Hf", "N", "N", "Hf", "I", "I", "Hf", "N", "N", "Hf", "I", "I", "Hf", "N", "N", "Hf", "I", "I", "Hf", "N", "N", "Hf", "I", "I", "Hf", "N", "N", "Hf", "I", "I", "Hf", "N", "N", "Hf", "I", "I", "Hf", "N", "N", "Hf", "I", "I", "Hf", "N", "N", "Hf", "I"], "cell": [[13.541441, 0.0, 0.0], [0.250962, 13.539116, 0.0], [0.0, 0.0, 28.185235]], "positions": [[4.288298, 12.185204, 8.796923], [3.573582, 10.154337, 7.0], [6.306966, 11.508249, 10.593845], [8.325634, 10.831293, 8.796923], [7.610918, 8.800425, 7.0], [10.344302, 10.154337, 10.593845], [12.36297, 9.477381, 8.796923], [11.648254, 7.446514, 7.0], [0.840197, 8.800425, 10.593845], [2.858865, 8.12347, 8.796923], [2.144149, 6.092602, 7.0], [4.877533, 7.446514, 10.593845], [6.896201, 6.769558, 8.796923], [6.181485, 4.738691, 7.0], [8.914869, 6.092602, 10.593845], [10.933537, 5.415646, 8.796923], [10.218821, 3.384779, 7.0], [12.952205, 4.738691, 10.593845], [1.429433, 4.061735, 8.796923], [0.714716, 2.030867, 7.0], [3.448101, 3.384779, 10.593845], [5.466769, 2.707823, 8.796923], [4.752052, 0.676956, 7.0], [7.485437, 2.030867, 10.593845], [9.504105, 1.353912, 8.796923], [9.04035, 12.86216, 7.0], [11.522773, 0.676956, 10.593845], [0.0, 0.0, 8.796923], [13.077686, 11.508249, 7.0], [2.26963, 12.86216, 10.593845], [11.037424, 10.700424, 21.185235], [13.132717, 10.098685, 18.991118], [11.600227, 8.594339, 18.592287], [13.132717, 10.098685, 16.858793], [11.600227, 8.594339, 16.459962], [11.037424, 10.700424, 14.265845], [10.067738, 7.089993, 21.185235], [12.163031, 6.488254, 18.991118], [10.630541, 4.983908, 18.592287], [12.163031, 6.488254, 16.858793], [10.630541, 4.983908, 16.459962], [10.067738, 7.089993, 14.265845], [9.098052, 3.479562, 21.185235], [11.193345, 2.877823, 18.991118], [9.660856, 1.373477, 18.592287], [11.193345, 2.877823, 16.858793], [9.660856, 1.373477, 16.459962], [9.098052, 3.479562, 14.265845], [8.379328, 13.408247, 21.185235], [10.474621, 12.806508, 18.991118], [8.942131, 11.302162, 18.592287], [10.474621, 12.806508, 16.858793], [8.942131, 11.302162, 16.459962], [8.379328, 13.408247, 14.265845], [7.409642, 9.797816, 21.185235], [9.504935, 9.196077, 18.991118], [7.972446, 7.691731, 18.592287], [9.504935, 9.196077, 16.858793], [7.972446, 7.691731, 16.459962], [7.409642, 9.797816, 14.265845], [6.439956, 6.187385, 21.185235], [8.535249, 5.585646, 18.991118], [7.00276, 4.0813, 18.592287], [8.535249, 5.585646, 16.858793], [7.00276, 4.0813, 16.459962], [6.439956, 6.187385, 14.265845], [5.47027, 2.576954, 21.185235], [7.565563, 1.975215, 18.991118], [6.033074, 0.470869, 18.592287], [7.565563, 1.975215, 16.858793], [6.033074, 0.470869, 16.459962], [5.47027, 2.576954, 14.265845], [4.751546, 12.505639, 21.185235], [6.846839, 11.903901, 18.991118], [5.31435, 10.399555, 18.592287], [6.846839, 11.903901, 16.858793], [5.31435, 10.399555, 16.459962], [4.751546, 12.505639, 14.265845], [3.78186, 8.895209, 21.185235], [5.877153, 8.29347, 18.991118], [4.344664, 6.789124, 18.592287], [5.877153, 8.29347, 16.858793], [4.344664, 6.789124, 16.459962], [3.78186, 8.895209, 14.265845], [2.812175, 5.284778, 21.185235], [4.907468, 4.683039, 18.991118], [3.374978, 3.178693, 18.592287], [4.907468, 4.683039, 16.858793], [3.374978, 3.178693, 16.459962], [2.812175, 5.284778, 14.265845], [1.842489, 1.674347, 21.185235], [3.937782, 1.072608, 18.991118], [2.656254, 13.107378, 18.592287], [3.937782, 1.072608, 16.858793], [2.656254, 13.107378, 16.459962], [1.842489, 1.674347, 14.265845], [1.123765, 11.603032, 21.185235], [3.219058, 11.001293, 18.991118], [1.686568, 9.496947, 18.592287], [3.219058, 11.001293, 16.858793], [1.686568, 9.496947, 16.459962], [1.123765, 11.603032, 14.265845], [13.695519, 7.992601, 21.185235], [2.249372, 7.390862, 18.991118], [0.716882, 5.886516, 18.592287], [2.249372, 7.390862, 16.858793], [0.716882, 5.886516, 16.459962], [13.695519, 7.992601, 14.265845], [12.725834, 4.38217, 21.185235], [1.279686, 3.780431, 18.991118], [13.288637, 2.276085, 18.592287], [1.279686, 3.780431, 16.858793], [13.288637, 2.276085, 16.459962], [12.725834, 4.38217, 14.265845], [11.756148, 0.771739, 21.185235], [0.31, 0.17, 18.991118], [12.569913, 12.20477, 18.592287], [0.31, 0.17, 16.858793], [12.569913, 12.20477, 16.459962], [11.756148, 0.771739, 14.265845]]}, "relaxed": {"symbols": ["Hg", "I", "I", "Hg", "I", "I", "Hg", "I", "I", "Hg", "I", "I", "Hg", "I", "I", "Hg", "I", "I", "Hg", "I", "I", "Hg", "I", "I", "Hg", "I", "I", "Hg", "I", "I", "I", "Hf", "N", "N", "Hf", "I", "I", "Hf", "N", "N", "Hf", "I", "I", "Hf", "N", "N", "Hf", "I", "I", "Hf", "N", "N", "Hf", "I", "I", "Hf", "N", "N", "Hf", "I", "I", "Hf", "N", "N", "Hf", "I", "I", "Hf", "N", "N", "Hf", "I", "I", "Hf", "N", "N", "Hf", "I", "I", "Hf", "N", "N", "Hf", "I", "I", "Hf", "N", "N", "Hf", "I", "I", "Hf", "N", "N", "Hf", "I", "I", "Hf", "N", "N", "Hf", "I", "I", "Hf", "N", "N", "Hf", "I", "I", "Hf", "N", "N", "Hf", "I", "I", "Hf", "N", "N", "Hf", "I"], "cell": [[13.541441, 0.0, 0.0], [0.250962, 13.539116, 0.0], [0.0, 0.0, 28.281281]], "positions": [[4.289481, 12.185499, 8.821096], [3.574502, 10.155604, 7.001108], [6.308132, 11.508371, 10.676134], [8.322239, 10.831433, 8.817839], [7.60995, 8.798818, 7.000551], [10.337204, 10.14811, 10.659865], [12.363352, 9.477252, 8.817237], [11.648105, 7.447178, 7.000369], [0.846281, 8.80757, 10.663339], [2.861942, 8.12357, 8.818854], [2.145532, 6.093375, 7.000607], [4.878235, 7.444881, 10.675796], [6.894983, 6.769482, 8.820088], [6.181166, 4.737476, 7.00141], [8.910308, 6.088612, 10.671844], [10.930087, 5.416643, 8.816929], [10.217995, 3.385565, 7.000047], [12.955533, 4.744184, 10.651704], [1.43382, 4.060953, 8.817309], [0.715702, 2.030646, 7.000389], [3.449058, 3.383179, 10.677283], [5.466859, 2.707692, 8.821821], [4.752289, 0.677275, 7.001616], [7.484924, 2.030591, 10.677109], [9.499485, 1.354744, 8.816633], [9.038998, 12.861654, 7.0], [11.519297, 0.675331, 10.650007], [0.003673, -0.001019, 8.816956], [13.078037, 11.508118, 7.000515], [2.273266, 12.864882, 10.674267], [11.035399, 10.698543, 21.281155], [13.131312, 10.096682, 19.107263], [11.591873, 8.586788, 18.721615], [13.142883, 10.107171, 17.00432], [11.60246, 8.595948, 16.618313], [11.046158, 10.707373, 14.457651], [10.065569, 7.088551, 21.2807], [12.160906, 6.486271, 19.107125], [10.621433, 4.975054, 18.721502], [12.17118, 6.495963, 17.005391], [10.632155, 4.985555, 16.617727], [10.075333, 7.096574, 14.441346], [9.096075, 3.478056, 21.281104], [11.190513, 2.876228, 19.107022], [9.650907, 1.365636, 18.721428], [11.198765, 2.885944, 17.005089], [9.662269, 1.375255, 16.616938], [9.103177, 3.482189, 14.430615], [8.377307, 13.406372, 21.280943], [10.472385, 12.804744, 19.106791], [8.933461, 11.293976, 18.720444], [10.480053, 12.815384, 17.003928], [8.943988, 11.304143, 16.61567], [8.382966, 13.407322, 14.427967], [7.407597, 9.796365, 21.280513], [9.50285, 9.194113, 19.106315], [7.963678, 7.682441, 18.719871], [9.512165, 9.203746, 17.002202], [7.974629, 7.693453, 16.61471], [7.413575, 9.796265, 14.430067], [6.438196, 6.185841, 21.280962], [8.532963, 5.583921, 19.106118], [6.993688, 4.073342, 18.719904], [8.542271, 5.59368, 17.000716], [7.004712, 4.083, 16.614253], [6.443757, 6.186826, 14.431986], [5.468543, 2.575014, 21.280842], [7.563881, 1.973316, 19.106049], [6.025266, 0.462634, 18.719288], [7.572869, 1.9842, 16.999912], [6.034767, 0.473002, 16.614134], [5.471203, 2.578621, 14.433432], [4.749849, 12.504161, 21.280482], [6.845162, 11.901786, 19.105713], [5.306321, 10.390286, 18.719568], [6.855055, 11.911804, 16.99968], [5.315847, 10.401703, 16.614442], [4.749948, 12.509873, 14.434626], [3.780368, 8.893662, 21.281009], [5.875092, 8.291567, 19.105715], [4.336261, 6.78111, 18.720131], [5.88449, 8.301683, 16.999645], [4.345897, 6.791287, 16.614451], [3.780168, 8.901126, 14.433273], [2.810555, 5.282858, 21.280898], [4.905802, 4.681084, 19.105773], [3.367958, 3.170459, 18.71994], [4.915197, 4.692245, 16.999939], [3.376182, 3.180876, 16.614238], [2.811602, 5.290144, 14.430689], [1.840724, 1.672916, 21.280525], [3.935973, 1.070652, 19.105603], [2.648923, 13.098159, 18.720338], [3.946555, 1.080897, 17.000295], [2.657507, 13.109146, 16.614964], [1.842015, 1.676862, 14.431087], [1.122178, 11.601606, 21.281108], [3.216989, 10.999742, 19.106085], [1.678393, 9.489075, 18.721363], [3.227483, 11.009809, 17.001235], [1.687924, 9.49861, 16.616609], [1.121471, 11.600844, 14.438318], [0.152382, 7.990798, 21.281113], [2.248194, 7.389224, 19.106609], [0.709481, 5.878508, 18.721375], [2.259225, 7.399977, 17.001966], [0.718933, 5.888333, 16.618282], [0.150135, 7.987412, 14.453567], [12.723979, 4.380787, 21.28078], [1.278709, 3.778497, 19.106578], [13.280402, 2.267207, 18.721663], [1.291839, 3.787975, 17.002787], [13.291412, 2.277518, 16.619403], [12.725004, 4.379194, 14.468455], [11.754338, 0.770278, 21.281281], [0.308596, 0.168103, 19.10696], [12.560734, 12.197353, 18.722167], [0.321466, 0.177344, 17.003626], [12.572721, 12.206064, 16.619252], [11.761636, 0.774529, 14.470366]]}}, "notes_on_the_results": {"warnings": ["One barrier is too near zero for this method to settle the type of alignment."]}, "run_times": ["r²SCAN+rVV10 relaxation of a free sheet in VASP, on 7×7 k-points (3 atoms): 397 s on 16 vCPUs (AMD EPYC).", "r²SCAN and HSE06 bands of a free sheet in VASP, on 12×12 k-points, 2 runs (3 to 6 atoms): 164 to 1,284 s each on 16 vCPUs (AMD EPYC).", "r²SCAN bands of a free sheet with spin–orbit coupling in VASP, on 36×36 k-points (3 atoms): 1,358 s on 16 vCPUs (Intel Xeon).", "r²SCAN+rVV10 relaxation of a free sheet in VASP, on 9×9 k-points (6 atoms): 476 s on 16 vCPUs (Intel Xeon).", "r²SCAN bands of a free sheet with spin–orbit coupling in VASP, on 24×24 k-points (6 atoms): 400 s on 16 vCPUs (AMD EPYC).", "r²SCAN+rVV10 search for the stack's spacing in VASP, on 2×2 k-points (120 atoms): 2,568 s on 60 vCPUs (AMD EPYC).", "r²SCAN+rVV10 relaxation of the stack in VASP, on 2×2 k-points (120 atoms): 3,477 s on 60 vCPUs (AMD EPYC).", "r²SCAN+rVV10 energy and dipole of the stack in VASP, on 2×2 k-points (120 atoms): 3,072 s on 60 vCPUs (AMD EPYC).", "r²SCAN+rVV10 energy and dipole of the stack's lower sheet in VASP, on 2×2 k-points (30 atoms): 291 s on 60 vCPUs (AMD EPYC).", "r²SCAN+rVV10 energy and dipole of the stack's upper sheet in VASP, on 2×2 k-points (90 atoms): 1,607 s on 60 vCPUs (Intel Xeon)."]}